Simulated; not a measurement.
{"formula": "Pd5Ag2", "space_group": "R-3m", "property": "orbital make-up of the electronic states", "method": {"name": "r²SCAN, with Löwdin's projections of the states", "program": "our DFT code", "known_error": "In our tests on 61 crystals, our DFT code and VASP agreed within 0.05 eV on a centre and 1 point on a share nine times in ten, but another choice of orbitals often changes a share by 10 to 60% of itself, and typically moves a centre by 0.1 eV, or by 0.3 for an early metal's d and 0.7 for a metal's p."}, "notes": ["Our DFT code projects the states on free atoms' orbitals, made orthogonal by Löwdin's method, and our own script averages over energy, so counts and shares are approximate.", "A shell's centre is the mean energy of the middle 80% of its filled states, over all its element's atoms, and its marks are the means around their 10% and 90% points. Its count includes its share of the bonds, so a formally empty shell has one too.", "Energies are from the Fermi level, and states are counted down to −12 eV. A shell may have gaps between its marks, so its centre is a mean and needn't be a level. Weight in a distant band can pull a mark far out, and the centre too.", "Densities of states are of both spins, and are converged to about 5%, except beside narrow peaks and in dips. Those at the Fermi level are averaged over about 0.1 eV, so beside a steep edge they take in its tail.", "The rest of the states lies in shells that aren't named, such as most elements' outer s, or in no orbital, as between the atoms. Most metals' empty p shells aren't projected on, so their neighbours' counts and shares take in part of that weight."], "caution": "The crystal's structure or ground state is in some doubt; see the notes after the results.", "values": {"filled_shells": {"Pd 4d": {"electrons_per_atom": 9.4, "centre_eV": -2.15, "lower_mark_eV": -4.3, "upper_mark_eV": -0.5}, "Ag 4d": {"electrons_per_atom": 9.8, "centre_eV": -4.26, "lower_mark_eV": -5.4, "upper_mark_eV": -2.1}}, "states_at_the_fermi_level_per_eV_per_atom": 0.96, "mean_states_per_eV_per_atom_in_ranges_from_the_fermi_level": {"−1.5 to 0 eV": 1.95, "−0.3 to 0 eV": 1.24, "0 to 0.3 eV": 0.69, "0 to 1.5 eV": 0.34}, "shares_at_the_fermi_level_percent": {"Pd 4d": 84, "Ag 4d": 4, "the rest": 12}, "states_at_the_fermi_level_per_eV_per_atom_of_its_element": {"Pd 4d": 1.13, "Ag 4d": 0.13}}, "structure": {"cell": {"a": 4.453, "c": 19.157}, "sites": [["Pd", "3a", 0, 0, 0], ["Pd", "6c", 0, 0, 0.287], ["Pd", "6c", 0, 0, 0.4273], ["Ag", "6c", 0, 0, 0.1425]], "relaxed_in": "r²SCAN", "starting_structure": "a calculated one from the Alexandria database"}, "ground_state": {"method": "r²SCAN", "program": "our DFT code", "energy_above_hull_meV_per_atom": 73, "magnetic_order": "antiferromagnetic", "kind_of_order_is_decided_in_this_method": false}, "notes_on_the_results": {"notes": ["Within 1.5 eV of the Fermi level the density of states, per eV and atom and averaged over about 0.1 eV, is highest (2.95) at −1.05 eV. It stays above half of that from −1.38 to −0.53 eV. Within 1.5 eV of the Fermi level it is lowest (0.19) at +1.00 eV.", "The remaining notes are on the crystal's structure and ground state.", "Another structure of this formula, one from Alexandria in space group C2/c, lies 39 meV per atom below the crystal.", "The magnetic order is undecided, since the lowest states are too close to rank with confidence. DFT often gives a metal weak moments that the real one lacks, so this one's may not be real."]}, "run_times": {"this_property": ["Our DFT code, r²SCAN single point with density of states (14 atoms, 9×9×9 k-mesh, 17×17×17 k-mesh for the density of states, spin-polarised): 99 s on 16 vCPUs (AMD EPYC)."]}}